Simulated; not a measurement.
{"film": "amorphous HfO₂", "gas": "N₂", "method": "Plane-wave PAW DFT in VASP 6.6.1, at Γ, in fixed periodic cells with one neutral molecule or atom of the gas. The learned potential PET-MAD-S 1.6, with D3, proposed the sites and paths, and chose the optimiser's steps. Any structure here was then relaxed on r²SCAN+rVV10's own forces, with a cutoff of 400 eV and VASP's standard PAW datasets for most non-metals. Those settings also gave the vibrations, and leave multiple bonds such as N₂'s about 1% too long. Energies are single points at those structures, with more accurate datasets and a cutoff of 600 eV, in r²SCAN+rVV10, rev-vdW-DF2, PBE0-D3(BJ) and r²SCAN. The last lacks long-range dispersion, and any of them may prefer another site or path than the first's. Spin is assumed to be absent. Energies have no zero-point or thermal term, unless they say so.", "cells": "The film is modelled by 6 periodic cells, with no surface, which were chosen from 12 for a low energy and a wide gap. First the learned potential PET-MAD-S 1.6 quenched them from the melt at a median of about 70 K/ps, with springs to keep hot anions from pairing. r²SCAN, in an earlier build of our DFT code, then aged each by keeping whichever of over 100 local disturbances lowered it, and r²SCAN+rVV10 relaxed it to zero stress. This case tried 5 of them, with their atoms relaxed again in VASP.", "check_against_measurements": "This case has no verdict of its own. r²SCAN+rVV10's medians, with zero-point energy, were compared with measurements by marks that were set beforehand. Plain, melt-quenched amorphous SiO₂ passes, against silica glass. For He, Ne, H₂, O₂, Ar and N₂ the barriers to diffusion are off by 0.11 eV (14%) on average, and the permeabilities, at 200 to 1,000 °C, by a factor of 5. With Kr too, the permeabilities' activation energies are off by 0.16 eV (19%). Ar's barriers are too high, and O₂'s and N₂'s too low. SiO₂ of ordinary density that was built by bond switching is too open: its permeabilities are about 30 times too high, and their activation energies just miss their mark of 25%. A looser set of four barriers to diffusion, whose real films may differ from these cells, is off by 44%, and misses its mark of 35%. He's in amorphous ZrSiO₄ is within 1%, and water's is too low by under 10% in SiO₂ and by about a quarter in porous SiCOH, but H₂'s in hydrogenated carbon is six times too high. Against membranes that probably have pores or defects, with no mark, the activation energies of He and H₂ in SiC:H are six to eight times too high, and in the most methylated SiCOH, He's is about 20% too high and CO₂'s a third of the measured one. So a deposited film may pass a gas far more easily than these cells do.", "known_errors": "These are of the barrier to permeation in r²SCAN+rVV10, with percentages of the values' mean size. A case's cells scatter by 0.42 eV (37%) on average, as a standard deviation, so a median of five is itself rough. In cells of 22 films, nearly all of light elements, eight k-points or single points in a second code (our DFT code) each moved it by under 0.01 eV (under 1%) on average. Relaxing at the final settings moved it by 0.02 eV (1%), mostly through one cell that fell by a fifth. In the learned potential, eight copies of the cell with one molecule lowered it by 0.04 eV (3%) on average, and by up to 0.12 eV, in the 20 that converged. A harder search from another seed gave the same value, to 0.03 eV, in 24 of 28 cells, a lower one in two, a higher one in one, and no path in one. ", "film_alone": {"atoms_in_a_cell": {"Hf": 36, "O": 72}, "density_g_per_cm3": 9.67, "median_gap_at_Γ_eV": {"r²SCAN+rVV10": 4.43, "rev-vdW-DF2": 3.94, "PBE0-D3(BJ)": 6.33, "r²SCAN": 4.45}}, "definitions": "A cell's path is the lowest that was found on which the gas can go on without end, in any one direction, through the periodic film. A window is a narrow place between two voids, and a top is a maximum of the energy along a path. The barrier to permeation is the highest top's energy minus the free gas's, and is negative where the whole path lies below that. The barrier to diffusion is that top's energy minus the cell's lowest site's, for a gas that has come to equilibrium among the sites. The gas has to stay whole, with no new covalent bond, though it may bind to a metal's ion, and H₂O, NH₃, HF and H₂ to any cation. Nothing here includes pinholes, cracks, grain boundaries, pores wider than a cell or transport after a reaction, any of which can carry far more in a real film. The potential searched the windows, dropping any hop in which the gas reacts, and it alone shows that a path joins up. DFT converged those of its tops that could be the highest, and their rivals, and then relaxed to both sides of the highest. A ring is a loop of the film's bonds at that top. The gas is followed in straight lines from the top to the minima on both sides, and may cross the smallest ring well before or after the top, which counts only if that ring is still whole. A larger ring is also named if one was found around the gas at the top. A top's lowest vibration is taken for the one along the path, and is left out. The gas's vibrations are harmonic, with the film held. One whose force constant is negative or under 0.05 eV/Å² is listed as soft, and is raised to that wherever it's used. The film's strain energy is that of its atoms as they stand, with the gas taken away, minus the relaxed film's. Two of the film's atoms count as bonded up to 0.33 Å beyond their covalent radii's sum, but not a metal to a metal, Si or Ge, nor two cations that only share an edge. A bond is listed as broken or made only if their distance also changes by more than 0.5 Å.", "cells_with_a_value": 5, "doubts": ["Some of these results are doubtful; see the notes after them."], "median_barrier_to_permeation_eV": {"r²SCAN+rVV10": 4.73, "rev-vdW-DF2": 4.84, "PBE0-D3(BJ)": 5.03, "r²SCAN": 5.16}, "methods_with_dispersion_agree_on_that": {"on_the_sign": true, "spread_eV": 0.3, "as_a_percent_of_r²SCAN+rVV10's": 6}, "median_barrier_to_diffusion_eV": {"r²SCAN+rVV10": 3.53, "rev-vdW-DF2": 3.58, "PBE0-D3(BJ)": 3.33, "r²SCAN": 3.49}, "r²SCAN+rVV10's_medians_with_the_gas's_zero-point_energy_eV": {"permeation": 4.81, "diffusion": 3.54}, "rough_permeability": {"about": "By transition-state theory at each cell's highest top alone: (kT/h) × (q_top/q_gas) × exp(−E/kT) × L²/(3V) ÷ RT. E is the barrier to permeation with no zero-point energy, L the path's repeat and V the cell's volume. q_top is the partition function of the gas's vibrations there, less the lowest, and q_gas the free ideal gas's in a unit volume, both from the bottoms of their wells. Every method takes r²SCAN+rVV10's vibrations. For a dilute gas, the flux through a film is this times the difference in pressure, divided by the thickness. It leaves out other paths and tops, tunnelling, the film's own motion and any change in the film on heating. It's therefore uncertain by a power of ten at best, and by many where the barrier is high, the film is cold or the cells differ.", "median_log10_of_mol_per_m_s_Pa": {"25 °C": {"r²SCAN+rVV10": -96.8, "rev-vdW-DF2": -98.8, "PBE0-D3(BJ)": -101.4, "r²SCAN": -103.7}, "200 °C": {"r²SCAN+rVV10": -67.0, "rev-vdW-DF2": -68.3, "PBE0-D3(BJ)": -69.6, "r²SCAN": -71.0}, "400 °C": {"r²SCAN+rVV10": -51.8, "rev-vdW-DF2": -52.7, "PBE0-D3(BJ)": -53.4, "r²SCAN": -54.5}}, "r²SCAN+rVV10's_in_each_cell": {"25 °C": [-121.8, -96.4, -98.8, -96.8, -84.9], "200 °C": [-82.7, -66.4, -68.3, -67.0, -59.2], "400 °C": [-62.9, -51.2, -52.8, -51.8, -46.1]}}, "by_cell": {"cell 1": {"search": "The potential tried 70 windows and relaxed 148 hops among 84 sites, in 79,615 force calls. The path repeats after 11.1 Å. DFT was run at 1 of its 6 tops, and at 8 of rival paths.", "highest_top": {"energy_above_the_free_gas_eV": {"r²SCAN+rVV10": 6.2, "rev-vdW-DF2": 6.23, "PBE0-D3(BJ)": 6.43, "r²SCAN": 6.59}, "r²SCAN+rVV10": {"it_is": "a converged saddle", "zero-point_energy_above_the_free_gas's_eV": 0.08, "gas's_wavenumbers_per_cm": [260, 370, 460, 550, 2150], "gas's_bonds_Å": [1.141], "nearest_contacts_Å": "N···O 2.12, N···O 2.19, N···O 2.25, N···O 2.36, N···O 2.38, N···Hf 2.40", "gas's_Bader_charge": -0.29, "from_its_centre_to_the_untouched_film's_nearest_atom_Å": 1.35, "film's_largest_move_Å": "O 1.06", "film's_strain_energy_eV": 2.65, "film's_bonds_changed": {"broken": {"Hf–O": 1}}, "gas's_atoms_from_its_centre_Å": "N 0.00 -0.37 0.43; N 0.00 0.37 -0.43", "film's_atoms_within_4_Å_of_that_centre": "O 1.13 1.65 0.94; O -1.77 -1.21 -0.69; Hf -0.94 1.59 1.45; O 1.06 -0.43 -2.09; Hf 2.41 0.36 -0.59; Hf 0.19 -2.18 -1.23; O 1.94 -1.63 -0.03; O -1.89 1.83 -0.46; O -1.98 0.13 2.24; O -0.77 -2.91 0.61; Hf -2.98 0.16 -1.33; O -1.67 0.73 -2.78; Hf -2.50 -1.87 1.27; O 1.16 -2.11 2.51; Hf -1.01 2.69 -2.26; O -0.93 -2.09 -3.04; O -0.20 2.35 3.14; O 0.80 3.55 -1.51; O 3.00 0.96 -2.45"}}, "barrier_to_diffusion_eV": {"r²SCAN+rVV10": 4.57, "rev-vdW-DF2": 4.45, "PBE0-D3(BJ)": 4.62, "r²SCAN": 4.55}}, "cell 2": {"search": "The potential tried 71 windows and relaxed 157 hops among 85 sites, in 69,734 force calls. The path repeats after 18.9 Å. DFT was run at 2 of its 21 tops, and at 0 of rival paths.", "highest_top": {"energy_above_the_free_gas_eV": {"r²SCAN+rVV10": 4.73, "rev-vdW-DF2": 4.69, "PBE0-D3(BJ)": 5.03, "r²SCAN": 5.16}, "r²SCAN+rVV10": {"it_is": "a converged saddle", "zero-point_energy_above_the_free_gas's_eV": 0.08, "gas's_wavenumbers_per_cm": [250, 280, 410, 490, 2320], "gas's_bonds_Å": [1.124], "nearest_contacts_Å": "N···O 2.11, N···O 2.30, N···O 2.35, N···O 2.38, N···O 2.40, N···Hf 2.44", "gas's_Bader_charge": -0.24, "from_its_centre_to_the_untouched_film's_nearest_atom_Å": 1.69, "film's_largest_move_Å": "O 0.92", "film's_strain_energy_eV": 2.21, "film's_bonds_changed": {"broken": {"Hf–O": 2}, "made": {"Hf–O": 5}}, "gas's_atoms_from_its_centre_Å": "N -0.30 -0.47 0.06; N 0.30 0.47 -0.06", "film's_atoms_within_4_Å_of_that_centre": "O 0.85 -1.59 1.43; O 0.36 -0.60 -2.22; O -1.25 1.43 -1.47; O -0.16 1.20 2.13; Hf -1.75 1.83 0.77; O 2.61 0.55 0.60; Hf 0.68 1.53 -2.23; O -2.23 -0.13 1.72; Hf 1.63 0.20 2.38; Hf -1.78 -0.48 -2.37; O -2.66 -1.50 -0.87; Hf -1.17 -2.00 2.35; O -0.34 3.35 0.97; O -3.34 1.16 -0.35; Hf 1.36 -3.32 0.59; O 2.81 0.99 -2.26; Hf 3.67 -0.49 -0.77; O -0.68 -3.57 1.07; O 0.39 -1.11 3.64; O 1.47 3.22 -1.62; O 1.41 -3.40 -1.50; O 3.16 -2.43 -0.23"}}, "barrier_to_diffusion_eV": {"r²SCAN+rVV10": 2.87, "rev-vdW-DF2": 2.54, "PBE0-D3(BJ)": 3.22, "r²SCAN": 2.91}, "the_step_across_that_top_in_r²SCAN+rVV10": {"gas's_move_Å": 2.1, "film's_largest_move_Å": 1.3, "smallest_ring_found_that_the_gas_passes_through": "Hf₅O₅", "top_above_the_minima_on_its_two_sides,_at_the_relaxations'_settings_eV": [1.44, 0.42]}}, "cell 3": {"search": "The potential tried 71 windows and relaxed 117 hops among 70 sites, in 75,963 force calls. The path repeats after 10.9 Å. DFT was run at 2 of its 8 tops, and at 14 of rival paths.", "highest_top": {"energy_above_the_free_gas_eV": {"r²SCAN+rVV10": 4.83, "rev-vdW-DF2": 4.84, "PBE0-D3(BJ)": 5.2, "r²SCAN": 5.22}, "r²SCAN+rVV10": {"it_is": "a converged saddle", "zero-point_energy_above_the_free_gas's_eV": 0.08, "gas's_wavenumbers_per_cm": [300, 450, 540, 700, 1740], "gas's_bonds_Å": [1.195], "nearest_contacts_Å": "N···O 1.74, N···O 2.24, N···Hf 2.26, N···Hf 2.29, N···O 2.32, N···Hf 2.48", "gas's_Bader_charge": -0.56, "from_its_centre_to_the_untouched_film's_nearest_atom_Å": 1.68, "film's_largest_move_Å": "O 0.69", "film's_strain_energy_eV": 1.84, "film's_bonds_changed": "none", "gas's_atoms_from_its_centre_Å": "N -0.59 0.05 -0.06; N 0.59 -0.05 0.06", "film's_atoms_within_4_Å_of_that_centre": "O 1.16 1.56 0.42; Hf 0.30 -1.18 -1.88; Hf -0.54 1.20 1.92; O -1.10 -0.90 2.00; O -0.03 -2.49 -0.26; Hf -0.18 2.09 -1.40; O -1.25 0.13 -2.20; O 1.22 0.68 -2.28; O 1.11 -0.17 2.52; Hf 0.68 -2.13 1.84; O -0.93 2.97 0.67; O 2.29 -1.47 -1.74; O -2.53 1.23 1.77; O 2.48 -2.48 0.87; O -2.19 2.53 -1.47; Hf -3.06 -1.14 2.06; O -3.71 -1.19 0.09; Hf 2.97 2.37 1.07; Hf -3.18 0.91 -2.24"}}, "barrier_to_diffusion_eV": {"r²SCAN+rVV10": 4.35, "rev-vdW-DF2": 4.19, "PBE0-D3(BJ)": 4.61, "r²SCAN": 4.34}}, "cell 4": {"search": "The potential tried 71 windows and relaxed 109 hops among 93 sites, in 68,217 force calls. The path repeats after 11.1 Å. DFT was run at 6 of its 17 tops, and at 0 of rival paths.", "highest_top": {"energy_above_the_free_gas_eV": {"r²SCAN+rVV10": 4.71, "rev-vdW-DF2": 4.84, "PBE0-D3(BJ)": 4.8, "r²SCAN": 5.08}, "r²SCAN+rVV10": {"it_is": "a converged saddle", "zero-point_energy_above_the_free_gas's_eV": 0.09, "gas's_wavenumbers_per_cm": [290, 330, 420, 460, 2490], "gas's_bonds_Å": [1.109], "nearest_contacts_Å": "N···Hf 2.22, N···Hf 2.25, N···O 2.32, N···O 2.32, N···O 2.32, N···O 2.40", "gas's_Bader_charge": -0.16, "from_its_centre_to_the_untouched_film's_nearest_atom_Å": 1.59, "film's_largest_move_Å": "Hf 1.49", "film's_strain_energy_eV": 3.17, "film's_bonds_changed": {"broken": {"Hf–O": 6}, "made": {"Hf–O": 4}}, "gas's_atoms_from_its_centre_Å": "N -0.50 -0.15 0.19; N 0.50 0.15 -0.19", "film's_atoms_within_4_Å_of_that_centre": "O -0.27 1.66 -1.78; O 1.49 -1.94 -0.32; O 1.56 0.28 2.03; O -2.18 0.38 -1.32; Hf 2.66 -0.33 0.22; Hf -2.54 -0.96 0.47; O -0.92 -1.94 1.74; Hf -1.57 2.27 -0.28; O -0.09 2.56 1.06; O -1.49 -2.37 -0.75; O -2.57 1.05 1.03; O 2.50 1.66 -0.72; Hf 0.09 -3.27 0.46; Hf -1.16 0.30 -3.11; O 3.00 -0.56 -1.83; Hf 0.45 2.04 2.98; Hf 0.82 -1.41 3.36; O 1.41 -2.89 2.08; O 0.52 -0.62 -3.75; Hf 2.11 -2.51 -2.18"}}, "barrier_to_diffusion_eV": {"r²SCAN+rVV10": 3.53, "rev-vdW-DF2": 3.58, "PBE0-D3(BJ)": 3.33, "r²SCAN": 3.49}, "the_step_across_that_top_in_r²SCAN+rVV10": {"gas's_move_Å": 0.1, "film's_largest_move_Å": 1.2, "top_above_the_minima_on_its_two_sides,_at_the_relaxations'_settings_eV": [0.46, 0.07]}}, "cell 5": {"search": "The potential tried 70 windows and relaxed 146 hops among 86 sites, in 77,384 force calls. The path repeats after 15.1 Å. DFT was run at 2 of its 12 tops, and at 14 of rival paths.", "highest_top": {"energy_above_the_free_gas_eV": {"r²SCAN+rVV10": 4.06, "rev-vdW-DF2": 4.13, "PBE0-D3(BJ)": 4.25, "r²SCAN": 4.44}, "r²SCAN+rVV10": {"it_is": "a converged saddle", "zero-point_energy_above_the_free_gas's_eV": 0.06, "gas's_wavenumbers_per_cm": [230, 290, 310, 390, 2310], "gas's_bonds_Å": [1.125], "nearest_contacts_Å": "N···O 2.24, N···O 2.37, N···O 2.43, N···O 2.43, N···Hf 2.46, N···Hf 2.51", "gas's_Bader_charge": -0.19, "from_its_centre_to_the_untouched_film's_nearest_atom_Å": 1.88, "film's_largest_move_Å": "O 1.54", "film's_strain_energy_eV": 2.07, "part_of_that_which_stays_once_the_film_is_relaxed_without_the_gas_eV": 0.76, "film's_bonds_changed": {"broken": {"Hf–O": 2}, "made": {"Hf–O": 2}}, "gas's_atoms_from_its_centre_Å": "N -0.18 -0.24 -0.47; N 0.18 0.24 0.47", "film's_atoms_within_4_Å_of_that_centre": "O 1.63 -1.53 -0.68; O -1.55 1.78 -0.25; O -1.22 -1.92 0.94; O 1.54 1.91 -0.51; Hf -1.98 -0.03 1.62; Hf 0.00 2.73 0.74; Hf 0.68 -2.78 0.75; Hf 2.98 0.08 -0.11; O -1.34 1.83 2.23; O -0.77 -0.55 3.10; O -3.23 -0.58 -0.21; O 2.68 1.08 1.58; O 0.50 0.33 -3.24; Hf 1.62 -1.35 -2.80; O 1.60 -2.11 2.36; Hf 1.73 1.93 -2.50; O 2.91 0.21 -2.12; Hf -3.24 1.30 -1.21; Hf -2.64 -2.58 -0.27; O -0.89 -3.48 -1.11; O -2.39 -0.16 -2.91; O -0.05 2.71 -2.92"}}, "barrier_to_diffusion_eV": {"r²SCAN+rVV10": 2.73, "rev-vdW-DF2": 2.66, "PBE0-D3(BJ)": 2.74, "r²SCAN": 2.71}, "the_step_across_that_top_in_r²SCAN+rVV10": {"gas's_move_Å": 3.2, "film's_largest_move_Å": 1.2, "smallest_ring_found_that_the_gas_passes_through": "Hf₄O₄", "top_above_the_minima_on_its_two_sides,_at_the_relaxations'_settings_eV": [1.09, 1.03]}}}, "notes_on_the_results": {"doubts": ["The gas broke up or bonded to the film in 60 of the learned potential's 1256 relaxations to a site, and in r²SCAN+rVV10's runs at 1 of 59 sites and tops. Those runs are left out. Many starts force it into tight places, so that share isn't a likelihood. Such a reaction could hold it more tightly, or carry it through in another form. A path also has to go round any hop in which it reacts, which can make the barrier far higher.", "In r²SCAN+rVV10 the gas reacts with the film on its way down from cell 1's highest top. That top is still counted, but the gas wouldn't stay whole on that path.", "The search in cell 1 stopped at its limit, so a lower path is more likely to have been missed there.", "The search in cell 2 stopped at its limit, so a lower path is more likely to have been missed there.", "In r²SCAN+rVV10 the gas reacts with the film on its way down from cell 3's highest top. That top is still counted, but the gas wouldn't stay whole on that path.", "At cell 3's highest top, the gas has taken 0.6 of an electron, so it's partly an ion, which semilocal functionals tend to favour.", "The search in cell 3 stopped at its limit, so a lower path is more likely to have been missed there.", "Across cell 4's highest top the gas's centre moves only 0.1 Å, so there it only turns or shifts, and a lower path may avoid that.", "The search in cell 4 stopped at its limit, so a lower path is more likely to have been missed there.", "The search in cell 5 stopped at its limit, so a lower path is more likely to have been missed there."]}, "run_times": ["r²SCAN+rVV10 relaxation and vibrations of the free gas, in VASP (2 atoms): 443 s on 16 vCPUs (Intel Xeon).", "single points in r²SCAN+rVV10, then rev-vdW-DF2, then r²SCAN, then PBE0-D3(BJ), in VASP, 16 runs (2 to 110 atoms): 156 to 4,540 s each on 16 vCPUs (AMD EPYC, Intel Xeon).", "r²SCAN+rVV10 relaxation of the film alone, in VASP, 14 runs (108 atoms): 237 to 1,965 s each on 16 vCPUs (AMD EPYC, Intel Xeon).", "the search for sites and paths with the learned potential PET-MAD-S 1.6, 5 runs (110 atoms): 6,561 to 11,372 s each on 16 vCPUs (AMD EPYC, Intel Xeon).", "r²SCAN+rVV10 relaxation of the gas at a site, in VASP, 10 runs (110 atoms): 259 to 566 s each on 16 vCPUs (AMD EPYC, Intel Xeon).", "r²SCAN+rVV10 search for the saddle at a top, in VASP, 49 runs (110 atoms): 538 to 4,022 s each on 16 vCPUs (AMD EPYC, Intel Xeon).", "r²SCAN+rVV10 relaxations from both sides of the highest top, in VASP, 5 runs (110 atoms): 915 to 2,863 s each on 16 vCPUs (AMD EPYC, Intel Xeon).", "single points in r²SCAN+rVV10, in VASP, 10 runs (108 atoms): 390 to 710 s each on 16 vCPUs (AMD EPYC, Intel Xeon).", "r²SCAN+rVV10 vibrations of the gas in the held film, in VASP, 10 runs (110 atoms): 848 to 1,771 s each on 16 vCPUs (AMD EPYC, Intel Xeon)."]}